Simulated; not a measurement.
{"formula": "PtTe", "space_group": "R-3m", "property": "relaxed structure and ground state", "method": {"name": "LAK", "program": "VASP 6.6.1", "in_general": "The crystal is relaxed with density functional theory in VASP, a plane-wave PAW code, using LAK, a meta-GGA functional, with spin. DFT starts from a learned potential's guess (PET-MAD or PET-OMat) where that lies near the starting structure, and from the starting structure too where the guess goes far. A few collinear magnetic orders are tried wherever a moment survives, and the relaxation keeps the starting symmetry unless such an order lowers it. All this is at 0 K, for perfectly ordered crystals, without zero-point energy, spin–orbit coupling, a Hubbard U or long-range dispersion forces. VASP gives the energies, forces and stresses, and our own optimiser moves the atoms and the cell, with the stress corrected for the finite cutoff."}, "structure": {"cell": {"a": 4.048, "c": 21.71}, "sites": [["Pt", "6c", 0, 0, 0.1305], ["Te", "6c", 0, 0, 0.4084]], "relaxed_in": "LAK", "starting_structure": "a measured one from the Crystallography Open Database", "before_relaxation": {"space_group": "R-3m", "cell": {"a": 3.963, "c": 19.98}, "sites": [["Pt", "6c", 0, 0, 0.13], ["Te", "6c", 0, 0, 0.402]]}}, "values": {"volume_Å3_per_atom": 25.67, "density_g_per_cm3": 10.44, "formation_energy_eV_per_atom": -0.388, "band_gap_eV": 0.0, "magnetic_order": "none"}, "measured": ["Measured at an unlisted temperature: a = 3.963 Å and c = 19.980 Å (Zeitschrift für Kristallographie 193, 217, 1990; COD 8104022). The relaxed volume is 13.4% larger. In the measured cell, the relaxed fractional coordinates put every atom within 0.13 Å of its measured place."], "notes_on_the_results": {"notes": ["Relaxed PtTe: space group R-3m, 4 atoms in the primitive cell, 25.67 Å³ per atom, 10.44 g/cm³", "Neighbours: Pt has 3 Te at 2.63 Å and 3 Pt at 2.82 Å. Te has 3 Pt at 2.63 Å.", "The strongest bonds, judged by their lengths, form layers, and the shortest contact between those is Te–Te at 4.01 Å.", "Formation energy: −0.388 eV per atom, from fcc Pt (space group Fm-3m, ferromagnetic in LAK, unlike the real metal) and trigonal Te (space group P3_121).", "Magnetism: no moments. No lower state came from starting with parallel spins.", "Band gap (LAK): none, so it is a metal. The density of states at the Fermi level, averaged over about 0.1 eV, is 0.47 per eV per atom."]}, "run_times": {"this_calculation": ["VASP, LAK single point, 3 runs (4 atoms, light settings): from 26 s (64 k-points, spin-polarised) to 51 s (256 k-points, spin-polarised) on 4 vCPUs (AMD EPYC), summing to 1.8 min.", "The learned potential PET-OMat, finite-difference Hessian to precondition DFT's relaxation, 2 runs (4 atoms): 11 to 14 s each on 4 vCPUs (AMD EPYC).", "VASP, LAK relaxation (4 atoms, 242 k-points, 5 steps): 3.1 min on 4 vCPUs (AMD EPYC).", "VASP, LAK relaxation (4 atoms, 1,323 k-points, 4 steps): 5.8 min on 16 vCPUs (AMD EPYC).", "VASP, LAK single point with band energies (4 atoms, 500 k-points, bands at 150 k-points): 97 s on 16 vCPUs (AMD EPYC).", "Together these used 2.3 vCPU-hours."]}}